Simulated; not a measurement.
{"subject": "Segregation of Zn in place of Al to the Σ5 (310)[001] symmetric tilt boundary of Al3Sc (L12)", "series": ["Guests in place of Al at the Σ5 (310)[001] symmetric tilt boundary of Al3Sc (L12), in which the guest changes", "Zn in place of Al at the grain boundaries of Al3Sc (L12), in which the boundary changes"], "method": "Plane-wave PAW r²SCAN, at a cutoff of 360 eV, with no spin–orbit coupling, zero-point energy or entropy. The periodic cell has 176 sites and one guest for every 1.06 nm² of the boundary, 8.2 Å from its images. Its size is fixed, and its second boundary, whose atoms are held, is 14.6 Å away. The learned potential PET-MAD proposed forms at the boundary from 97 starts. r²SCAN relaxed 9 of those forms, mostly the likeliest to be lowest. The perfect crystal, in a cell of 108 sites, was searched likewise. Throughout, the perfect crystal included, the guest replaces one Al atom. It may prefer another sort of site, which isn't compared here. A guest beside a vacancy wasn't tried, and a large one may lie lower there. Relaxations ran to 0.015 eV/Å, looser than the program's default, on 4 k-points with a Gaussian smearing of 0.25 eV. Each energy is a single point on 19 k-points, at a smearing of 0.15 eV, with a search for lower electronic states, extrapolated to no smearing. In those the program solves a few k-points and interpolates to the rest, which isn't its default, and the search's trials take a coarser mesh. The other cells' meshes are about as dense. The other methods are such single points on r²SCAN's lowest structures, scaled to their own volume of Al3Sc: PBEsol (300 eV, lengths × 0.9961) and RPBE (300 eV, lengths × 1.0128). Neighbours are an element's atoms up to 1.25 times as far as its nearest. A Bader charge is left out where the program warned that the basins are ill-defined. A segregation energy is a form's energy less that of the guest's lowest form in the perfect crystal, so a negative one means that the boundary binds it. Whether the guest would dissolve or precipitate isn't tested.", "known_errors": "In our tests on 6 cases in conducting compounds, twice the area moved the lowest segregation energy by 0.03 eV on average (3% of the mean size, and at most 0.05 eV), and the change in the work of separation by 0.02 eV on average (2% of the mean size, and at most 0.03 eV). Harder searches on other potentials found a form over 0.05 eV lower, in the bulk or at the boundary, in 1 of 20 random cases, and on the faces in 1 of 20. The wider cells were of NiAl, RuAl and TiN, the searches were in those, ZrN and TaN, and neither had a silicide or an antisite.", "lab_check": "Too few measurements could be compared to pass or fail our segregation energies in conducting compounds. Against the only one, a loosely measured free energy in NiAl, r²SCAN bound the guest too strongly, by 438% of the measured size.", "clean_boundary": {"method": "r²SCAN", "crystal": "L12", "sigma": 5, "disorientation_deg": 36.87, "energy_J_m2": 0.948, "excess_volume_A": 0.36, "work_of_separation_J_m2": 2.34, "roomiest_hole_radius_A": 2.33, "roomiest_hole_radius_in_the_bulk_A": 2.04, "repeat_in_coincidence_cells": 1, "found_by": "A search of 14,203 trials on interatomic potentials, ranked by the learned PET-MAD, varied the grains' slide, the boundary's number of atoms and its repeat, at the crystal's composition. r²SCAN relaxed the lowest candidates, and this is the lowest of those that ended soundly, or the simplest that ties with it."}, "in_the_perfect_crystal": [{"form": "in place of Al", "r²SCAN": {"site_without_the_guest": {"neighbours": "4 Sc at a mean 2.89 Å and 8 Al at a mean 2.89 Å", "Voronoi_volume_A3": 17.1}, "guest_to_neighbours_A": {"Al": [2.87, 2.87, 2.87, 2.87, 2.87, 2.87, 2.87, 2.87], "Sc": [2.9, 2.9, 2.9, 2.9]}, "guest_Voronoi_volume_A3": 16.9, "largest_move_of_the_host_A": 0.02, "guest_Bader_charge_e": -0.78}}], "at_the_boundary": [{"form": "in place of Al, 0.9 Å from the plane", "such_places_per_nm2": 1.89, "r²SCAN": {"site_without_the_guest": {"neighbours": "8 Al at a mean 2.74 Å and 2 Sc at a mean 3.01 Å", "Voronoi_volume_A3": 16.8}, "guest_to_neighbours_A": {"Al": [2.61, 2.68, 2.7, 2.71, 2.71, 2.74, 2.82, 2.83], "Sc": [3.0, 3.0]}, "guest_Voronoi_volume_A3": 16.6, "largest_move_of_the_host_A": 0.03, "guest_Bader_charge_e": -1.0, "segregation_energy_eV": -0.27}}, {"form": "in place of Al, 0.4 Å from the plane", "such_places_per_nm2": 1.89, "r²SCAN": {"site_without_the_guest": {"neighbours": "6 Al at a mean 2.77 Å and 4 Sc at a mean 2.91 Å", "Voronoi_volume_A3": 16.7}, "guest_to_neighbours_A": {"Al": [2.59, 2.59, 2.59, 2.71, 2.71, 3.23], "Sc": [2.84, 2.85, 2.94, 2.94]}, "guest_Voronoi_volume_A3": 16.3, "largest_move_of_the_host_A": 0.06, "segregation_energy_eV": -0.25}}, {"form": "in place of Al, 1.9 Å from the plane", "such_places_per_nm2": 1.89, "r²SCAN": {"site_without_the_guest": {"neighbours": "6 Al at a mean 2.76 Å and 4 Sc at a mean 2.91 Å", "Voronoi_volume_A3": 17.0}, "guest_to_neighbours_A": {"Al": [2.49, 2.65, 2.65, 2.67, 2.68], "Sc": [2.86, 2.86, 2.95, 2.95]}, "guest_Voronoi_volume_A3": 16.5, "largest_move_of_the_host_A": 0.1, "guest_Bader_charge_e": -1.48, "segregation_energy_eV": -0.21}}, {"form": "in place of Al, 0.6 Å from the plane (the tightest site)", "such_places_per_nm2": 1.89, "r²SCAN": {"site_without_the_guest": {"neighbours": "7 Al at a mean 2.74 Å and 3 Sc at a mean 2.90 Å", "Voronoi_volume_A3": 16.5}, "guest_to_neighbours_A": {"Al": [2.68, 2.7, 2.7, 2.71, 2.71, 2.72, 2.75], "Sc": [2.89, 2.89, 2.89]}, "guest_Voronoi_volume_A3": 16.1, "largest_move_of_the_host_A": 0.05, "guest_Bader_charge_e": -1.32, "segregation_energy_eV": -0.12}}, {"form": "in place of Al, 0.7 Å from the plane (the roomiest site)", "such_places_per_nm2": 1.89, "r²SCAN": {"site_without_the_guest": {"neighbours": "6 Al at a mean 2.78 Å and 4 Sc at a mean 3.04 Å", "Voronoi_volume_A3": 18.7}, "guest_to_neighbours_A": {"Al": [2.49, 2.71, 2.73, 2.73, 2.9, 2.91], "Sc": [2.85, 2.86, 3.22, 3.23]}, "guest_Voronoi_volume_A3": 18.1, "largest_move_of_the_host_A": 0.09, "guest_Bader_charge_e": -1.09, "segregation_energy_eV": -0.09}}, {"form": "in place of Al, 1.2 Å from the plane", "such_places_per_nm2": 1.89, "r²SCAN": {"site_without_the_guest": {"neighbours": "8 Al at a mean 2.86 Å and 3 Sc at a mean 3.01 Å", "Voronoi_volume_A3": 18.1}, "guest_to_neighbours_A": {"Al": [2.74, 2.75, 2.79, 2.79, 2.88, 2.92, 2.92, 2.92], "Sc": [2.88, 2.88, 3.26]}, "guest_Voronoi_volume_A3": 17.9, "largest_move_of_the_host_A": 0.04, "guest_Bader_charge_e": -0.66, "segregation_energy_eV": -0.08}}], "lowest_form": {"segregation_energy_eV": {"r²SCAN": -0.27, "PBEsol": -0.25, "RPBE": -0.2}, "agreement": "The methods agree on the sign. In r²SCAN, PBEsol and RPBE the boundary binds the guest. They span 0.07 eV, or 26% of the largest."}, "cohesion": {"method": "The cell is parted at the weakest cut that was found for the clean boundary (others may be as weak) by 13 Å of vacuum, with a dipole correction, and relaxed. The change in the work of separation is the guest's energy on the faces less that in its lowest form at the boundary (Rice and Wang's measure), so a positive one strengthens it and a negative one embrittles it. This is ideal brittle parting, with no plasticity, and it matters only as far as the guest gathers there. r²SCAN relaxed 11 of the potential's forms on the faces.", "lab_check": "Too few measurements could be compared to pass or fail our changes to cohesion in conducting compounds. r²SCAN had the right sign for 0 of 2 guests that mechanical tests find to strengthen NiAl's boundaries, or for 2 of 2 with the guest left where the cut finds it. No other compound was checked.", "with_the_guest_in_its_lowest_form_on_or_just_under_either_face": {"form": "in place of Al, 1.2 Å beneath the outermost plane of a face that ends in Al and Sc, though open to the vacuum", "r²SCAN": {"site_without_the_guest": {"neighbours": "6 Al at a mean 2.77 Å and 2 Sc at a mean 2.91 Å"}, "guest_to_neighbours_A": {"Al": [2.65, 2.65, 2.7, 2.71, 2.79, 2.79], "Sc": [2.86, 2.86]}, "largest_move_of_the_host_A": 0.09, "guest_Bader_charge_e": -1.01, "change_in_work_function_eV": -0.03, "segregation_energy_eV": -0.14}, "change_in_work_of_separation_eV_per_guest": {"r²SCAN": 0.13, "PBEsol": 0.13, "RPBE": 0.08}, "at_this_coverage": {"r²SCAN": {"J_m2": 0.02, "percent_of_the_clean_work": 0.8}}, "agreement": "The methods agree on the sign. In r²SCAN, PBEsol and RPBE it raises the work of separation of the boundary. They span 0.05 eV, or 38% of the largest."}, "with_the_guest_left_where_that_cut_finds_it": "the same form"}, "structure": {"about": "The lowest form at the boundary, relaxed in r²SCAN, in Å, from the guest outwards. The boundary is normal to z.", "cell": [[8.173, 0.0, 0.0], [4.087, 12.923, 0.0], [0.0, 0.0, 29.149]], "atoms": "Zn 0.00 0.00 0.00; Al 0.00 -0.06 -2.61; Al 0.00 -2.48 1.00; Al 0.00 1.28 2.38; Al -2.04 -0.70 1.65; Al 2.04 -0.70 1.65; Al 0.00 2.37 -1.37; Al -2.03 1.92 0.40; Al 2.04 1.92 0.40; Sc -2.05 -1.78 -1.28; Sc 2.06 -1.78 -1.27; Sc 0.00 -1.30 3.69; Sc 0.00 3.87 1.10; Al 4.09 0.02 0.02; Al 0.00 -3.91 -1.23; Al 2.04 1.75 -3.10; Al -2.04 1.75 -3.10; Al 0.00 -2.66 -3.65; Al -2.04 0.65 4.30; Al 2.04 0.65 4.30; Al -2.04 -3.21 2.99; Al 2.05 -3.21 2.99; Al -2.04 3.23 3.00; Al 2.04 3.23 3.00; Al -4.09 -0.06 -2.63; Al -4.08 -2.50 1.01; Al -2.04 -4.46 0.36; Al 2.05 -4.46 0.36; Al 4.09 1.29 2.41; Al 4.09 2.39 -1.39; Sc 2.04 -0.77 -4.50; Sc -2.04 -0.77 -4.50; Sc -2.04 4.42 -1.62; Sc 2.04 4.42 -1.62; Al 0.00 1.17 -5.11; Al 0.00 3.72 -3.76; Sc 0.00 2.59 4.93; Sc -4.09 -1.30 3.69; Sc 0.00 -5.14 2.37; Sc 4.09 3.87 1.10; Al -4.08 -3.92 -1.23; Sc -2.04 -4.70 -3.05; Sc 2.04 -4.70 -3.05; Al -4.09 -2.66 -3.66; Al 0.00 0.01 6.26; Al -2.04 -1.94 5.62; Al 2.05 -1.94 5.62; Al 0.00 -3.87 4.96; Al 0.00 5.19 3.64; Al -2.04 5.82 1.58; Al 2.05 5.82 1.58; Al 0.00 6.46 -0.20; Al 0.00 -1.43 -6.37; Al 4.09 1.17 -5.11; Al 4.09 3.72 -3.76; Al 0.00 6.23 -2.73; Sc -2.04 3.09 -5.74; Sc 2.04 3.09 -5.74; Al 2.04 -3.36 -5.67; Al -2.04 -3.36 -5.67; Sc 4.09 2.59 4.94; Sc -4.08 -5.14 2.37; Al 0.00 -5.26 -5.05; Al -2.04 0.52 -7.05; Al 2.04 0.52 -7.05; Al -2.04 1.94 6.88; Al 2.05 1.94 6.88; Al -2.04 5.64 -4.40; Al 2.04 5.64 -4.40; Al -4.08 0.01 6.26; Al -2.04 4.54 5.58; Al 2.04 4.54 5.58; Al -2.04 -5.80 4.30; Al -4.08 -3.87 4.96; Al 2.04 -5.80 4.30; Al 4.09 5.19 3.64; Al 4.09 6.46 -0.20; Al -4.09 -1.43 -6.37; Al 4.09 6.23 -2.73; Sc 0.00 -2.58 7.57; Al 0.00 2.47 -7.68; Al 0.00 5.05 -6.35; Al -4.09 -5.26 -5.05; Al 0.00 3.89 7.52; Al -2.04 -4.51 6.89; Al 2.05 -4.51 6.89; Al -2.04 -0.64 8.22; Al 2.05 -0.64 8.22; Al 0.00 -4.00 -7.67; Sc -2.04 -2.06 -8.31; Sc 2.04 -2.06 -8.31; Sc 0.00 1.31 8.83; Sc -4.08 -2.58 7.57; Al 0.00 -0.12 -8.98; Sc 0.00 -6.45 6.26; Al 4.09 2.47 -7.68; Al 4.09 5.05 -6.35; Sc -2.04 -5.94 -7.00; Sc 2.04 -5.94 -7.00; Al 4.09 3.89 7.52; Al -4.09 -4.00 -7.67; Al -2.04 4.41 -8.31; Al 2.04 4.41 -8.31; Sc 4.09 1.32 8.83; Al -4.08 -0.12 -8.98; Sc -4.08 -6.45 6.26; Sc -2.04 1.83 -9.63; Sc 2.04 1.82 -9.63; Al -2.04 3.23 9.45; Al 2.05 3.23 9.45; Al 0.00 -1.23 10.17; Al -2.04 -3.26 9.51; Al 2.05 -3.26 9.51; Al -2.04 5.84 8.19; Al 2.05 5.84 8.19; Al 0.00 -5.15 8.89; Al 0.00 -2.70 -10.27; Al -2.04 -4.64 -9.60; Al 2.04 -4.64 -9.60; Al 0.00 3.77 -10.27; Al 0.00 6.35 -8.95; Al -2.04 0.69 10.80; Al 2.05 0.69 10.80; Al -4.08 -1.23 10.17; Al -4.08 -5.15 8.89; Al -2.04 -0.77 -10.93; Al 2.04 -0.77 -10.93; Sc 0.00 5.17 10.06; Al -4.08 -2.70 -10.27; Al 0.00 1.19 -11.57; Al 4.09 3.77 -10.26; Al 4.09 6.35 -8.95; Al 0.00 2.65 11.47; Sc 4.09 5.17 10.06; Sc 0.00 -3.82 11.52; Al -2.04 -1.83 11.84; Al 2.05 -1.83 11.84; Al 4.09 1.19 -11.57; Sc -2.04 5.72 -10.88; Sc 2.05 5.72 -10.88; Al 4.09 2.65 11.47; Al -2.04 -5.86 10.92; Al 2.05 -5.86 10.92; Al 0.00 -5.29 -11.57; Al -2.04 3.13 -12.16; Al 2.05 3.13 -12.16; Sc -4.08 -3.82 11.52; Sc -2.04 -3.36 -12.20; Sc 2.05 -3.36 -12.20; Al -2.04 4.46 11.94; Al 2.05 4.46 11.94; Sc 0.00 -0.02 12.95; Al 0.00 -1.41 -12.99; Al -4.08 -5.29 -11.57; Al -2.04 2.02 13.18; Al 2.05 2.02 13.18; Sc -4.08 -0.02 12.95; Sc -2.04 0.55 -13.47; Sc 2.05 0.55 -13.47; Al -4.08 -1.41 -12.99; Al 0.00 5.12 -12.92; Al -2.04 -4.60 13.35; Al 2.05 -4.60 13.35; Al 0.00 2.49 -14.18; Al 4.09 5.12 -12.92; Al -2.04 -2.04 14.38; Al 2.05 -2.04 14.38; Sc 0.00 6.19 13.30; Al 0.00 -4.04 -14.22; Al 4.09 2.49 -14.18; Al -2.04 -6.00 -13.56; Al 2.05 -6.00 -13.56; Sc 4.09 6.19 13.30; Al -4.08 -4.04 -14.22; Al -2.04 4.39 -14.56; Al 2.05 4.39 -14.56"}, "run_times": ["relaxations with the learned potential PET-MAD, which propose the guest's sites, 3 runs (108 to 176 atoms): 69 to 324 s each on 16 vCPUs (AMD EPYC, Intel Xeon).", "r²SCAN relaxation, 26 runs (108 to 176 atoms): 44 to 666 s each on 8 vCPUs (AMD EPYC, AMD EPYC 9755, Intel Xeon, Intel Xeon 6975P-C).", "r²SCAN single point, with a search for lower electronic states, in the DFT code, 2 runs (108 atoms): 219 to 221 s each on 8 vCPUs (AMD EPYC).", "PBEsol stresses of the perfect crystal, for its lattice, in the DFT code (4 atoms): 5 s on 16 vCPUs (AMD EPYC).", "PBEsol single point, with a search for lower electronic states, in the DFT code, 2 runs (108 atoms): 71 to 83 s each on 8 vCPUs (AMD EPYC).", "RPBE stresses of the perfect crystal, for its lattice, in the DFT code (4 atoms): 5 s on 16 vCPUs (AMD EPYC).", "RPBE single point, with a search for lower electronic states, in the DFT code, 2 runs (108 atoms): 79 to 102 s each on 8 vCPUs (AMD EPYC).", "r²SCAN single point, with a search for lower electronic states, in the DFT code, 8 runs (176 atoms): 425 to 1,114 s each on 16 vCPUs (AMD EPYC, AMD EPYC 9755, Intel Xeon).", "PBEsol single point, with a search for lower electronic states, in the DFT code, 4 runs (176 atoms): 20 to 29 s each on one H100.", "RPBE single point, with a search for lower electronic states, in the DFT code, 4 runs (176 atoms): 26 to 34 s each on one H100.", "r²SCAN single point, with a search for lower electronic states, in the DFT code, 2 runs (176 atoms): 54 to 59 s each on one H100."]}